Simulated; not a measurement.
{"fragment": "BH3", "formula": "BH3", "covered_by": "acac*, 3 in the cell, or 1.8 a nm²", "abbreviations": {"acac": "acetylacetonate, C5H7O2"}, "face": "Mo(321)", "about": "Part of a network of reactions for the thermal atomic layer deposition of Mo on itself. The slab was cut from the crystal at rev-vdW-DF2's lattice (a = 3.149 Å), and is 8.2 Å thick, with its lowest 45% of atoms held. It has narrow (110) terraces, between close-packed steps. In rev-vdW-DF2's tests of this slab with Cl, CO and an adatom, a finer k-mesh than the energies' moved an energy of adsorption by up to 0.02 eV (0.9%), a wider cell (where the site was the same) by 0.010 eV (0.5%), and more held layers by 0.007 eV (0.4%), where the percentages are of those energies' mean size.", "method": "Plane-wave PAW DFT in our DFT code. rev-vdW-DF2 made the structures and vibrations, from starts that learned potentials proposed, and r²SCAN+rVV10, optB88-vdW and RPBE are single points on those structures. optB88-vdW is close kin to rev-vdW-DF2, so their agreement shows little. RPBE has no dispersion, so it binds large fragments too weakly, to the slab and to each other. A star marks what is adsorbed. Energies are electronic, with no zero-point energy unless they say so. PET-MAD ran with D3 dispersion. The slab is Mo99, with its lowest 45 atoms held, in a cell of 1.67 nm² by 27.5 Å, with a dipole correction. Its k-mesh is 2×2 shifted for structures and 2×2 shifted for energies, which are extrapolated from a Gaussian smearing of 0.2 eV. Each energy had a search for lower electronic states. rev-vdW-DF2's also tested for a magnet, and the other methods have spin only where it found one. In a bond or a structure the slab's atoms are marked (s) and the layer's (l), and z is from the slab's highest atom under the layer alone. Atoms count as bonded within 1.22 times the sum of their covalent radii plus 0.1 Å, and hollows of different stacking aren't told apart. Wavenumbers are with the slab held still, so by the reduced mass the stretch of a bond to one of its atoms is too low, by up to about half where that atom is much the lighter. The layer is held still too, so the stretch of a heavy atom's bond to one of its light atoms can be several times too low. The layer's copies are spectators, and whatever the equation names is added to them. Every structure has that same count, which stay whole on the slab but are arranged anew, and its energy is taken against the layer alone, as its own search arranged it, which needn't be the lowest way. What is added can squeeze the spectators into the rest of a small cell, which can cost more than on a wide face at this coverage. Only a metal atom that is added, bare or in a complex, may bond to spectators, and not if one of its ligands is their like. Any other bond to one counts as another species, and so as another step. Whether such a layer would form, or last at a process's temperature, isn't tested here.", "the_layer_alone_in_rev-vdW-DF2": {"copies_by_their_bonds": {"C to 1 Mo; C to 2 Mo (×2); O to 2 Mo (×2)": 2, "O to 2 Mo (×2)": 1}}, "known_errors": ["Against 9 binding energies of H, O and small molecules on Ru, Rh and Ir, derived from measurements, the mean absolute error was 0.33 eV (29% of the mean size) in rev-vdW-DF2, 0.49 (43%) in r²SCAN+rVV10, 0.33 (29%) in optB88-vdW and 0.29 (25%) in RPBE. In rev-vdW-DF2, all of them were too strong. RPBE's error is mostly that of NH₃ and two alkanes, which it binds too weakly or not at all. In rev-vdW-DF2, 7 differences between them of over 0.2 eV (0.61 on average) were 25% off, and 100% had the right sign. So rev-vdW-DF2 missed our pass mark (0.2 eV and 25%, with differences under 50% off and 85% right in sign). Trends between faces are barely tested. No measured case had a halogen, a precursor or a large ligand, or was on Mo or a compound.", "That check is of clean faces. Among spectators only two values were checked, water's binding among O on Ru and CO's barrier to burning among O on Rh (with 0.44 of a layer, against the measured 0.5), and the mean absolute error was 0.18 eV (20% of the mean size) in rev-vdW-DF2, 0.33 (37%) in r²SCAN+rVV10, 0.18 (21%) in optB88-vdW and 0.27 (30%) in RPBE. These are too few for a pass.", "A lower arrangement may exist. A fragment that is no step's reactant has seldom had such a start.", "Of 161 random states and tops on covered faces, a search twice as long from another seed found one lower by over 0.1 eV for 29 (18%), by 1.12 eV at most, and only a higher one for 25. It found one for 1 of the 2 that had none.", "In 14 random cases with no spin in the narrower cells, VASP's r²SCAN+rVV10 gave the saddles' heights over their two ends within 0.008 eV of this program's on average (1.0% of their mean size), and 0.04 eV at worst."], "search": "The learned potential PET-MAD relaxed 65 starts, and then 32 changes to the lowest. Some were set aside, as it broke up (1 start). Another learned potential relaxed the lowest again. DFT relaxed 4 of the proposed structures.", "reaction": "BH3(g) → BH3*", "its_energy_eV": {"covered": {"rev-vdW-DF2": -3.02, "r²SCAN+rVV10": -3.27, "optB88-vdW": -2.78, "RPBE": -2.4, "range": "0.87 eV, 30% of their mean size (0.49 eV without RPBE)", "signs": "agree"}, "clean": {"rev-vdW-DF2": -2.88, "r²SCAN+rVV10": -3.12, "optB88-vdW": -2.64, "RPBE": -2.29}}, "rise_from_the_clean_face_eV": {"rev-vdW-DF2": -0.14, "r²SCAN+rVV10": -0.15, "optB88-vdW": -0.14, "RPBE": -0.12, "range": "0.03 eV, 22% of their mean size (0.01 eV without RPBE)", "signs": "agree"}, "in_rev-vdW-DF2": {"bonded": "B to 4 Mo; H to 1 Mo (×3)", "bonded_on_the_clean_face": "B to 4 Mo; H to 1 Mo (×3)", "bonds_to_the_slab_Å": {"B1–Mo(s)": [2.35, 2.38, 2.39, 2.44], "H2–Mo(s)": [1.98], "H3–Mo(s)": [2.01], "H4–Mo(s)": [1.9]}, "own_bonds_Å": {"B1–H2": 1.29, "B1–H3": 1.29, "B1–H4": 1.39}, "bader_charge_e": -0.87, "bader_charges_e": {"B1": 0.65, "H2": -0.52, "H3": -0.54, "H4": -0.46}, "work_function_eV": {"the_layer_alone": 3.55, "with_it": 3.54}, "wavenumbers_cm-1": "269 366 393 449 621 737 899 1204 1298 1374 1861 1880", "to_the_nearest_spectators_Å": ["H4–H(l) 3.02", "H2–O(l) 3.74", "H4–O(l) 4.01"], "structure_Å": "B1 0.00 0.00 0.30; H2 -0.26 1.12 0.88; H3 0.62 -0.62 1.24; H4 -1.24 -0.61 0.22; Mo(s) 1.46 0.37 -1.62; Mo(s) -0.93 -1.02 -1.61; Mo(s) -0.59 1.99 -0.87; Mo(s) 1.61 -1.71 -0.12; H(l) -3.46 0.14 2.13; O(l) -1.45 4.61 1.52; O(l) -1.73 -4.39 1.46"}, "notes": ["Some of the clean face's values are from a cell of another width."], "run_times": ["a search for a fragment's layers with the learned potential PET-MAD (225 atoms): 10,186 s on 16 vCPUs (AMD EPYC).", "anneals by molecular dynamics, and relaxations with a learned potential, and not DFT (141 atoms): 88 s on one shared H100.", "relaxations with a learned potential, and not DFT, 2 runs (141 to 145 atoms): 3 s each on one shared H100.", "rev-vdW-DF2 relaxation of a slab in our DFT code, 8 runs (141 to 145 atoms): 270 to 984 s each on 16 vCPUs (AMD EPYC, Intel Xeon).", "rev-vdW-DF2 single point on a slab in our DFT code, with a search for lower electronic states, 4 runs (141 to 145 atoms): 96 to 1,340 s each on 16 vCPUs (AMD EPYC, Intel Xeon).", "a search for a fragment's poses with the learned potential PET-MAD (103 atoms): 218 s on 16 vCPUs (Intel Xeon).", "a search for a fragment's poses among spectators with the learned potential PET-MAD (145 atoms): 559 s on 16 vCPUs (AMD EPYC).", "r²SCAN+rVV10 single point on a slab in our DFT code, with a search for lower electronic states, 2 runs (141 to 145 atoms): 347 to 512 s each on 16 vCPUs (AMD EPYC, Intel Xeon).", "optB88-vdW single point on a slab in our DFT code, with a search for lower electronic states, 2 runs (141 to 145 atoms): 133 to 267 s each on 16 vCPUs (AMD EPYC, Intel Xeon).", "RPBE single point on a slab in our DFT code, with a search for lower electronic states, 2 runs (141 to 145 atoms): 64 to 74 s each on 16 vCPUs (AMD EPYC).", "rev-vdW-DF2 force constants of an adsorbate by finite differences in our DFT code (145 atoms): 2,095 s on 16 vCPUs (Intel Xeon)."]}